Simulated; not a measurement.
{"film": "amorphous Ga–Zn oxide (Ga:Zn = 5:1)", "defect": "one added H", "method": "Plane-wave PAW DFT in VASP 6.6.1, with the potentials In_d, Ga_d_GW, Zn, O and H, at 450 eV, in a periodic amorphous cell of about 72 metal atoms, made self-consistent at the one k-point (¼, ¼, ¼). Each run begins with a rough one in PBEsol, which in a charged cell gives a BRMIX warning, as it starts from neutral atoms. Every run is a single point at a structure that r²SCAN relaxed in our DFT code, in a cell that a learned potential had quenched. A defect's structure is a minimum from a search about one site. It needn't be the lowest there, nor its charge the stable one. The cell has one defect for about 100 O, and a uniform background cancels any charge. Its O are matched to the perfect film's by the least movement, which also names any vacant site, and a distance from the defect is from the nearest of that site and its H. r²SCAN and LAK are meta-GGAs, and HSE06 is a screened hybrid. A quadrupole coupling, as NMR sees it, is C_Q = eQV_zz/h, where V_zz is the largest principal value in size of the electric field gradient at the nucleus, with the atoms at rest and no spin. η is that tensor's asymmetry, from 0 to 1, and near 1 the sign of C_Q means little. Q is 2.85783 for ²H, −25.58 for ¹⁷O, 772 for ¹¹⁵In, 107 for ⁷¹Ga and 122 for ⁶⁷Zn, in mb (Pyykkö, Mol. Phys. 116, 1328, 2018), the last good to 8%. The cores are frozen, so their polarisation is left out. The atoms described are any H, any hydroxyl's O, the nearest metal to any H on metal and, where electrons are trapped, the nearby metal or pair of metals whose spheres gain most s electrons in r²SCAN. Beside an H, those must also match the metals that hold the electrons in our DFT code. If that leaves no O or no metal, the most changed one is added, which is that within 4 Å whose 1s level the defect moves most, up or down. In, Ga and Zn count as bonded to O within 2.65, 2.35 and 2.5 Å, and to H within 2.45, 2.2 and 2.25, and H to O within 1.3.", "film's_making": "The film is modelled by 8 cubic, periodic and stoichiometric cells of 174 atoms, with no surface and no hydrogen of their own. A learned potential cooled each from a melt, at 10 K/ps from 1,900 to 700 K, at no pressure. r²SCAN relaxed the cells to zero pressure, though a cube keeps a shear stress of about 1 GPa, and aged them: it put a vacancy (neutral, and +2) or a proton at each O, or a hydride beside each metal atom, relaxed, undid that and relaxed again, and kept any form that was over 0.04 eV lower with no O–O or metal–metal bond. A wider search can still find lower ones. A sputtered or ALD film isn't made so, and its structure may differ.", "known_errors": "Against PySCF's r²SCAN with all electrons in 11 small molecules, the gradients at In, Ga and Zn were on average 10 to 12% too small with the usual potentials, and 2 to 4% with semicore ones, which free the next s and p shells. With either they were about 4% too small at O, and 3% too large at H. In four cells of amorphous InGaZnO₄, semicore potentials raised In's by 10%, Ga's by 9% and Zn's by 4%. No value here is corrected for that. In five defects' cells with the usual potentials, a cutoff of 600 eV or four k-points moved an element's in r²SCAN by under 1% on average. No larger cell was tried, and no second code has repeated a film.", "lab_check": "Against seven measured couplings of Zn, Ga and O in crystalline oxides and hydroxides, r²SCAN's median miss was 20%, which misses our bar of 15%, LAK's 20% and HSE06's 18%. r²SCAN's were 20 to 26% too small at three Ga, 43% at the one Zn, and up to 17% too large at three O. With semicore potentials, which we tried afterwards, its median miss was 18%. We found none at In or H, or in a film.", "series": "Quadrupole couplings: added H atoms in amorphous Ga–Zn oxide (Ga:Zn = 5:1)", "cell": {"name": "cell 2, site 108", "atoms_with_no_defect": "Ga60 Zn12 O102", "side_Å": 12.89, "film's_density_g/cm³": 5.2}, "charge": "−1", "hydrogen_is": "a hydroxyl", "atoms_within_4_Å_of_the_defect_or_described_below,_by_their_numbers_in_this_cell,_xyz_in_Å": "H 174: 0.00 0.00 0.00; O 104: -0.15 -0.05 -0.95; O 107: 0.76 -0.96 1.68; Ga 41: -1.35 1.04 -1.91; O 108: 0.54 2.51 0.81; Zn 64: -1.28 -1.85 -1.53; O 169: 0.24 -2.77 -0.59; O 140: -2.78 -1.14 -0.27; O 126: -2.23 2.00 -0.49; Ga 18: 0.85 -2.76 1.11; Ga 27: 1.77 1.47 -2.22; Ga 47: -1.18 2.98 0.62; Ga 15: -0.18 -0.56 3.23; O 138: 0.02 2.08 -2.65; O 102: -1.66 -0.50 -2.95; Ga 42: 3.34 0.13 -0.85; Ga 38: 2.63 -0.74 2.10; O 118: -0.57 1.23 3.18; Ga 20: 1.16 2.13 2.59; O 125: -1.91 -1.45 2.73; O 134: 3.67 0.29 0.96; Ga 52: -2.86 -2.19 1.25; O 124: 1.90 0.61 3.37", "about_this_form": ["Its H is bonded as at charge +1, and metals nearby trap the two further electrons. Except in Ga-rich films with no In, such forms nearly always lie over their site's form at +1 in HSE06, even with the Fermi level at the conduction edge.", "The film doesn't go back once this defect is undone, so its changes include a lasting rearrangement."], "nuclei": [{"nucleus": "²H of atom 174", "is": "a hydroxyl's H", "neighbours_(and_how_many_O_each_metal_has)": "nearest O at 0.964 and 2.08 Å; its O has Ga at 1.88 Å (5 O), Zn at 2.20 Å (5 O)", "C_Q_MHz": {"r²SCAN": 0.3, "LAK": 0.301, "HSE06": 0.302}, "η": {"r²SCAN": 0.02, "LAK": 0.02, "HSE06": 0.02}}, {"nucleus": "¹⁷O of atom 104", "is": "a hydroxyl's O", "neighbours_(and_how_many_O_each_metal_has)": "Ga at 1.88 Å (5 O), Zn at 2.20 Å (5 O); H at 0.964 Å", "from_the_defect_Å": 0.96, "in_the_perfect_film": "Ga at 1.77 Å (4 O), Ga at 1.79 Å (4 O)", "moved_from_there_Å": 2.08, "in_the_perfect_film_in_r²SCAN": {"C_Q_MHz": -5.08, "η": 0.83}, "C_Q_MHz": {"r²SCAN": -6.98, "LAK": -7.14, "HSE06": -7.07}, "η": {"r²SCAN": 0.35, "LAK": 0.34, "HSE06": 0.35}}, {"nucleus": "⁷¹Ga of atom 27", "is": "a metal with a share of the trapped electrons", "neighbours": "O at 1.90, 1.92 and 1.99 Å; nearest metal Ga at 2.48 Å", "from_the_defect_Å": 3.2, "in_the_perfect_film": "O at 1.77, 1.85, 1.85 and 1.88 Å; nearest metal Zn at 3.04 Å", "moved_from_there_Å": 0.32, "s_electrons_gained_in_r²SCAN": 0.1, "in_the_perfect_film_in_r²SCAN": {"C_Q_MHz": -20.5, "η": 0.76}, "C_Q_MHz": {"r²SCAN": -32.3, "LAK": -33.6, "HSE06": -33.8}, "η": {"r²SCAN": 0.5, "LAK": 0.48, "HSE06": 0.5}}, {"nucleus": "⁷¹Ga of atom 42", "is": "a metal with a share of the trapped electrons", "neighbours": "O at 1.85, 1.88 and 1.91 Å; nearest metal Ga at 2.48 Å", "from_the_defect_Å": 3.45, "in_the_perfect_film": "O at 1.79, 1.83, 1.85 and 1.86 Å; nearest metal Ga at 2.99 Å", "moved_from_there_Å": 0.34, "s_electrons_gained_in_r²SCAN": 0.07, "in_the_perfect_film_in_r²SCAN": {"C_Q_MHz": -14.8, "η": 0.43}, "C_Q_MHz": {"r²SCAN": -18.3, "LAK": -19.6, "HSE06": -19.2}, "η": {"r²SCAN": 0.55, "LAK": 0.52, "HSE06": 0.54}}], "other_atoms_within_4_Å": {"columns": "the atom (and its neighbours), its distance from the defect in Å, C_Q in MHz in the perfect film in r²SCAN, the same here in r²SCAN, LAK and HSE06, and η here in r²SCAN", "rows": ["O 107 (Ga3) 2.08 4.59 2.87 2.66 3.00 0.39", "Ga 41 (5 O, was 4 O) 2.56 30.4 9.1 8.9 9.4 0.89", "O 108 (Ga3) 2.69 5.15 4.62 4.30 4.80 0.17", "Zn 64 (5 O, was 4 O) 2.72 -16.3 15.5 15.8 15.5 0.87", "O 169 (Ga2Zn) 2.85 5.63 6.62 6.24 6.78 0.35", "O 140 (Ga2Zn) 3.02 4.19 4.50 4.23 4.62 0.82", "O 126 (Ga3) 3.03 4.41 4.38 4.02 4.58 0.49", "Ga 18 (4 O, was 5 O) 3.09 11.4 18.4 18.5 19.2 0.60", "Ga 47 (4 O) 3.26 14.2 14.5 14.5 15.0 0.47", "Ga 15 (4 O) 3.28 -20.9 25.0 25.4 25.8 0.82", "O 138 (Ga2Zn) 3.37 5.61 5.28 4.93 5.48 0.07", "O 102 (Ga2Zn) 3.43 5.44 3.77 3.52 3.93 0.61", "Ga 38 (5 O) 3.45 -24.2 -12.0 -12.1 -12.5 0.28", "O 118 (Ga3) 3.45 5.67 5.53 5.11 5.79 0.05", "Ga 20 (5 O) 3.55 -17.2 -13.9 -14.1 -14.4 0.89", "O 125 (Ga3) 3.63 6.31 6.29 5.97 6.44 0.42", "O 134 (Ga2Zn) 3.81 5.04 5.44 5.15 5.61 0.07", "Ga 52 (4 O) 3.81 14.0 14.5 14.4 15.0 0.89", "O 124 (Ga3) 3.92 4.11 3.81 3.65 3.93 0.56"]}, "run_times": ["r²SCAN ground state, with core levels and field gradients, in VASP, 2 runs (174 to 175 atoms): 493 to 750 s each on 16 vCPUs (AMD EPYC, Intel Xeon).", "LAK ground state, with core levels and field gradients, in VASP (175 atoms): 620 s on 16 vCPUs (AMD EPYC).", "HSE06 ground state, with core levels and field gradients, in VASP (175 atoms): 3,176 s on 16 vCPUs (Intel Xeon)."]}